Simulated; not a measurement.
{"series": "Core levels of the products of the adsorption of trimethylsilyl compounds, Me3SiX, on amorphous SiO₂ with 4.1 OH per nm²", "what_changes": "the group X", "about": "These values are gathered from the members' own records, and the series may have further members that aren't given here. A pair of members is compared in the methods that have both. The methods disagree on it if two put it in opposite orders, each by more than any stated margin, and it's otherwise too close to tell if one is within that margin. Signs are counted likewise. A percentage is null where the mean size is within the margin. Agreement between methods doesn't show that they're right.", "quantities": [{"quantity": "Si 2p3/2 binding energy from the clean face's vacuum level, in eV", "methods_and_checks": ["Plane-wave PAW DFT in VASP 6.6.1, as the difference of total energies with and without a core hole, corrected on a surface for the hole's periodic images. Each functional takes the same structure, which r²SCAN+rVV10 in our DFT code relaxed, mostly from a learned potential's proposal. Each element's binding energies are tied to one measured line, so the functionals' agreement on their size shows little, and it's their changes between members that test them. The runs have a frozen core, and on our test molecules r²SCAN's 2p shifts of Al, Si, P and S were on average 6 to 7% larger than all-electron PySCF's, by up to 0.6 eV, and some metals' were off by as large a share or more. A small shift whose initial- and final-state parts nearly cancel can be off by a larger one. A member with unlike atoms of an element gives the sort that its note names. Unless the quantity names an element, that atom can be of another element from one member to the next, as the one that binds comes first. Outside metals each face has its own zero, its vacuum level, so a change of binding energy between faces includes that of their potentials, and spectra wouldn't show it as it stands. Members can differ in their site and coverage, and their own records have the known errors."], "members": [{"member": "SiMe3(NEt2)", "note": "2p3/2 of Si in C7H20NSi (which has no bond to the surface), bonded to 3 C and N; its sort is unchecked against measurements", "r²SCAN": 106.82, "HSE06": 106.87, "PBEsol": 106.75}, {"member": "SiMe3(NC4H8)", "note": "2p3/2 of Si in C7H18NSi (which has no bond to the surface), bonded to N and 3 C; its sort is unchecked against measurements", "r²SCAN": 107.03, "HSE06": 107.08, "PBEsol": 106.98}], "agreement": {"margin": 0.1, "all methods": {"on_each_member's_sign": {"agree": 2, "disagree": 0}, "on_each_pair's_order": {"agree": 1, "disagree": 0}}, "HSE06 against r²SCAN": {"on_each_member's_sign": {"agree": 2, "disagree": 0}, "on_each_pair's_order": {"agree": 1, "disagree": 0}, "mean_difference": 0.05, "mean_absolute_difference_as_percent_of_the_mean_size": 0.0, "mean_absolute_difference_in_changes_between_members_as_percent_of_their_mean_size": 0.0}, "PBEsol against r²SCAN": {"on_each_member's_sign": {"agree": 2, "disagree": 0}, "on_each_pair's_order": {"agree": 1, "disagree": 0}, "mean_difference": -0.06, "mean_absolute_difference_as_percent_of_the_mean_size": 0.1, "mean_absolute_difference_in_changes_between_members_as_percent_of_their_mean_size": 9.5}}}, {"quantity": "shift of the named atom's line from the free molecule's, in eV", "methods_and_checks": ["Plane-wave PAW DFT in VASP 6.6.1, as the difference of total energies with and without a core hole, corrected on a surface for the hole's periodic images. Each functional takes the same structure, which r²SCAN+rVV10 in our DFT code relaxed, mostly from a learned potential's proposal. Each element's binding energies are tied to one measured line, so the functionals' agreement on their size shows little, and it's their changes between members that test them. The runs have a frozen core, and on our test molecules r²SCAN's 2p shifts of Al, Si, P and S were on average 6 to 7% larger than all-electron PySCF's, by up to 0.6 eV, and some metals' were off by as large a share or more. A small shift whose initial- and final-state parts nearly cancel can be off by a larger one. A member with unlike atoms of an element gives the sort that its note names. Unless the quantity names an element, that atom can be of another element from one member to the next, as the one that binds comes first. Outside metals each face has its own zero, its vacuum level, so a change of binding energy between faces includes that of their potentials, and spectra wouldn't show it as it stands. Members can differ in their site and coverage, and their own records have the known errors."], "members": [{"member": "SiMe3(NEt2)", "note": "2p3/2 of Si in C7H20NSi (which has no bond to the surface), bonded to 3 C and N; counted from free SiMe3(NEt2)'s Si bonded to N and 3 C; its sort is unchecked against measurements", "r²SCAN": 1.06, "HSE06": 1.08, "PBEsol": 0.99}, {"member": "SiMe3(NC4H8)", "note": "2p3/2 of Si in C7H18NSi (which has no bond to the surface), bonded to N and 3 C; counted from free SiMe3(NC4H8)'s Si bonded to N and 3 C; its sort is unchecked against measurements", "r²SCAN": 1.33, "HSE06": 1.36, "PBEsol": 1.28}], "agreement": {"margin": 0.1, "all methods": {"on_each_member's_sign": {"agree": 2, "disagree": 0}, "on_each_pair's_order": {"agree": 1, "disagree": 0}}, "HSE06 against r²SCAN": {"on_each_member's_sign": {"agree": 2, "disagree": 0}, "on_each_pair's_order": {"agree": 1, "disagree": 0}, "mean_difference": 0.025, "mean_absolute_difference_as_percent_of_the_mean_size": 2.1, "mean_absolute_difference_in_changes_between_members_as_percent_of_their_mean_size": 3.7}, "PBEsol against r²SCAN": {"on_each_member's_sign": {"agree": 2, "disagree": 0}, "on_each_pair's_order": {"agree": 1, "disagree": 0}, "mean_difference": -0.06, "mean_absolute_difference_as_percent_of_the_mean_size": 5.0, "mean_absolute_difference_in_changes_between_members_as_percent_of_their_mean_size": 7.4}}}, {"quantity": "N 1s binding energy from the clean face's vacuum level, in eV", "methods_and_checks": ["Plane-wave PAW DFT in VASP 6.6.1, as the difference of total energies with and without a core hole, corrected on a surface for the hole's periodic images. Each functional takes the same structure, which r²SCAN+rVV10 in our DFT code relaxed, mostly from a learned potential's proposal. Each element's binding energies are tied to one measured line, so the functionals' agreement on their size shows little, and it's their changes between members that test them. The runs have a frozen core, and on our test molecules r²SCAN's 2p shifts of Al, Si, P and S were on average 6 to 7% larger than all-electron PySCF's, by up to 0.6 eV, and some metals' were off by as large a share or more. A small shift whose initial- and final-state parts nearly cancel can be off by a larger one. A member with unlike atoms of an element gives the sort that its note names. Unless the quantity names an element, that atom can be of another element from one member to the next, as the one that binds comes first. Outside metals each face has its own zero, its vacuum level, so a change of binding energy between faces includes that of their potentials, and spectra wouldn't show it as it stands. Members can differ in their site and coverage, and their own records have the known errors."], "members": [{"member": "SiMe3(NEt2)", "note": "1s of N in C7H20NSi (which has no bond to the surface), bonded to H, 2 C and Si; its sort is unchecked against measurements", "r²SCAN": 405.91, "HSE06": 406.02, "PBEsol": 405.95}, {"member": "SiMe3(NC4H8)", "note": "1s of N in C7H18NSi (which has no bond to the surface), bonded to H, 2 C and Si; its sort is unchecked against measurements", "r²SCAN": 405.75, "HSE06": 405.87, "PBEsol": 405.82}], "agreement": {"margin": 0.1, "all methods": {"on_each_member's_sign": {"agree": 2, "disagree": 0}, "on_each_pair's_order": {"agree": 1, "disagree": 0}}, "HSE06 against r²SCAN": {"on_each_member's_sign": {"agree": 2, "disagree": 0}, "on_each_pair's_order": {"agree": 1, "disagree": 0}, "mean_difference": 0.115, "mean_absolute_difference_as_percent_of_the_mean_size": 0.0, "mean_absolute_difference_in_changes_between_members_as_percent_of_their_mean_size": 6.3}, "PBEsol against r²SCAN": {"on_each_member's_sign": {"agree": 2, "disagree": 0}, "on_each_pair's_order": {"agree": 1, "disagree": 0}, "mean_difference": 0.055, "mean_absolute_difference_as_percent_of_the_mean_size": 0.0, "mean_absolute_difference_in_changes_between_members_as_percent_of_their_mean_size": 18.8}}}, {"quantity": "C 1s binding energy from the clean face's vacuum level, in eV", "methods_and_checks": ["Plane-wave PAW DFT in VASP 6.6.1, as the difference of total energies with and without a core hole, corrected on a surface for the hole's periodic images. Each functional takes the same structure, which r²SCAN+rVV10 in our DFT code relaxed, mostly from a learned potential's proposal. Each element's binding energies are tied to one measured line, so the functionals' agreement on their size shows little, and it's their changes between members that test them. The runs have a frozen core, and on our test molecules r²SCAN's 2p shifts of Al, Si, P and S were on average 6 to 7% larger than all-electron PySCF's, by up to 0.6 eV, and some metals' were off by as large a share or more. A small shift whose initial- and final-state parts nearly cancel can be off by a larger one. A member with unlike atoms of an element gives the sort that its note names. Unless the quantity names an element, that atom can be of another element from one member to the next, as the one that binds comes first. Outside metals each face has its own zero, its vacuum level, so a change of binding energy between faces includes that of their potentials, and spectra wouldn't show it as it stands. Members can differ in their site and coverage, and their own records have the known errors."], "members": [{"member": "SiMe3(NEt2)", "note": "1s of C in C7H20NSi (which has no bond to the surface), bonded to 3 H and Si; its sort is unchecked against measurements", "r²SCAN": 290.05, "HSE06": 290.08, "PBEsol": 290.03}, {"member": "SiMe3(NC4H8)", "note": "1s of C in C7H18NSi (which has no bond to the surface), bonded to 2 H, N and C; its sort is unchecked against measurements", "r²SCAN": 291.71, "HSE06": 291.78, "PBEsol": 291.68}], "agreement": {"margin": 0.1, "all methods": {"on_each_member's_sign": {"agree": 2, "disagree": 0}, "on_each_pair's_order": {"agree": 1, "disagree": 0}}, "HSE06 against r²SCAN": {"on_each_member's_sign": {"agree": 2, "disagree": 0}, "on_each_pair's_order": {"agree": 1, "disagree": 0}, "mean_difference": 0.05, "mean_absolute_difference_as_percent_of_the_mean_size": 0.0, "mean_absolute_difference_in_changes_between_members_as_percent_of_their_mean_size": 2.4}, "PBEsol against r²SCAN": {"on_each_member's_sign": {"agree": 2, "disagree": 0}, "on_each_pair's_order": {"agree": 1, "disagree": 0}, "mean_difference": -0.025, "mean_absolute_difference_as_percent_of_the_mean_size": 0.0, "mean_absolute_difference_in_changes_between_members_as_percent_of_their_mean_size": 0.6}}}, {"quantity": "shift from the substrate's own line, of a surface atom that the species has changed, in eV", "methods_and_checks": ["Plane-wave PAW DFT in VASP 6.6.1, as the difference of total energies with and without a core hole, corrected on a surface for the hole's periodic images. Each functional takes the same structure, which r²SCAN+rVV10 in our DFT code relaxed, mostly from a learned potential's proposal. Each element's binding energies are tied to one measured line, so the functionals' agreement on their size shows little, and it's their changes between members that test them. The runs have a frozen core, and on our test molecules r²SCAN's 2p shifts of Al, Si, P and S were on average 6 to 7% larger than all-electron PySCF's, by up to 0.6 eV, and some metals' were off by as large a share or more. A small shift whose initial- and final-state parts nearly cancel can be off by a larger one. A member with unlike atoms of an element gives the sort that its note names. Unless the quantity names an element, that atom can be of another element from one member to the next, as the one that binds comes first. Outside metals each face has its own zero, its vacuum level, so a change of binding energy between faces includes that of their potentials, and spectra wouldn't show it as it stands. Members can differ in their site and coverage, and their own records have the known errors."], "members": [{"member": "SiMe3(NEt2)", "note": "1s of surface O bonded to Si; its sort is unchecked against measurements", "r²SCAN": -2.35, "HSE06": -2.39, "PBEsol": -2.21}, {"member": "SiMe3(NC4H8)", "note": "1s of surface O bonded to Si; its sort is unchecked against measurements", "r²SCAN": -2.43, "HSE06": -2.47, "PBEsol": -2.28}], "agreement": {"margin": 0.1, "all methods": {"on_each_member's_sign": {"agree": 2, "disagree": 0}, "on_each_pair's_order": {"agree": 0, "disagree": 0, "too_close_to_tell": 1}}, "HSE06 against r²SCAN": {"on_each_member's_sign": {"agree": 2, "disagree": 0}, "on_each_pair's_order": {"agree": 0, "disagree": 0, "too_close_to_tell": 1}, "mean_difference": -0.04, "mean_absolute_difference_as_percent_of_the_mean_size": 1.7, "mean_absolute_difference_in_changes_between_members_as_percent_of_their_mean_size": null}, "PBEsol against r²SCAN": {"on_each_member's_sign": {"agree": 2, "disagree": 0}, "on_each_pair's_order": {"agree": 0, "disagree": 0, "too_close_to_tell": 1}, "mean_difference": 0.145, "mean_absolute_difference_as_percent_of_the_mean_size": 6.1, "mean_absolute_difference_in_changes_between_members_as_percent_of_their_mean_size": null}}}]}